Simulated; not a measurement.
{"formula": "C8H6Cl2O4", "space_group": "Pnma", "property": "point defect", "of": {"defect": "O vacancy", "site": ["O", "8d", 0.099, 0.0971, 0.1185]}, "method": {"name": "HSE06 supercell at one k-point, with the atoms held where r²SCAN+rVV10 left them after a search in PBEsol, and corrected for its size", "program": "VASP 6.6.1, with our DFT code for the band gap and the permittivities, and pydefect 0.10.1 for the correction", "known_error": "Seven anion vacancies' levels were 0.5 eV from measured ones on average."}, "notes": ["Charges from +2 to −2 were calculated, in a supercell of 160 atoms whose images lie 10.8 Å apart. There, at one mean-value k-point, away from Γ, VASP relaxed 15 defect structures with PBEsol, and then, with r²SCAN+rVV10, the best at each charge that the defect held. A relaxation stops, often at its first step in the second functional, once it is predicted to gain under 4 meV more in the first or 8 meV in the second, and that gain is counted. One that runs out of steps may have up to 50 meV left. The size correction (after Kumagai and Oba) uses a static permittivity of 3.5 to 4.0 by axis. Of three sites it is on the one that is lowest at a charge of 0, by 3.03 and 3.31 eV in PBEsol. Its other charges were started only there, and on another site its levels may differ.", "VASP then ran HSE06 on one of the defect's structures and on the perfect cell, with the atoms held. Those are the states that were stable in r²SCAN or might become so, and the hybrid hasn't tested any other charge. The valence-band top is the perfect cell's highest level, moved by r²SCAN's step from its k-point to the true top, and the gap of 1.9 eV is HSE06's by our DFT code.", "Only the nearest neighbours are listed, so longer bonds may be left out."], "caution": "The crystal's structure or ground state is in some doubt; see the notes after the results.", "structure": {"cell": {"a": 9.891, "b": 15.994, "c": 5.403}, "sites": [["C", "4c", 0.1103, 0.25, 0.1661], ["C", "4c", 0.2841, 0.25, 0.7395], ["C", "8d", 0.0112, 0.59, 0.7069], ["C", "8d", 0.1429, 0.1701, 0.036], ["C", "8d", 0.2312, 0.1719, 0.8436], ["H", "8d", 0.0261, 0.0997, 0.48], ["H", "8d", 0.0478, 0.5265, 0.7313], ["H", "8d", 0.0904, 0.6346, 0.7514], ["O", "4c", 0.0667, 0.25, 0.3763], ["O", "4c", 0.3648, 0.25, 0.567], ["O", "8d", 0.099, 0.0971, 0.1185], ["Cl", "8d", 0.2163, 0.5804, 0.2094]], "relaxed_in": "r²SCAN+rVV10", "starting_structure": "a measured one from the Crystallography Open Database"}, "values": {"host_band_gap_eV": 1.91, "stable_charges": [0], "transition_levels": []}, "ground_state": {"method": "r²SCAN+rVV10", "program": "our DFT code", "energy_above_hull_meV_per_atom": 367, "magnetic_order": "none"}, "notes_on_the_results": {"notes": ["The defect is neutral at every Fermi level, with no level found in the gap. No positive state was found to be stable in the gap. No negative state was found to be stable in the gap.", "Counting from the valence-band top, the study from r²SCAN+rVV10's energies, in the same gap, has no level in the gap.", "At a charge of 0, one H atom nearby moves 1.5 Å towards the site, and then has 1 C at 1.09 Å, while one other H atom moves 0.8 Å towards the site, and two C have formed a bond of 1.48 Å.", "The remaining notes are on the crystal's structure and ground state.", "Its volume ends 6% smaller than in the measured structure from which it began. The calculation leaves out thermal and zero-point expansion.", "In our tests on crystals of molecules, so narrow a gap in r²SCAN+rVV10 was typically 25 to 40% narrower than HSE06's, which may itself be too narrow."]}, "run_times": {"this_property": ["Our DFT code, r²SCAN single point, 2 runs (80 atoms): 6 s (12 k-points) and 40 s (48 k-points) on 16 vCPUs.", "Our DFT code, r²SCAN single point with band energies, 4 runs (80 atoms): from 13 s (30 k-points, bands at 4 k-points) to 50 s (12 k-points, bands at 39 k-points) on 16 vCPUs, summing to 92 s.", "Our DFT code, HSE06 single point with band energies (80 atoms, 8 k-points, bands at 1 k-point): 2.1 min on 32 vCPUs (Intel Xeon).", "Our DFT code, r²SCAN DFPT Γ-point phonons, permittivity and Born charges with their ground state (80 atoms, 24 k-points, further k-points of its own for the field's response): 24 min on 16 vCPUs (Intel Xeon).", "pydefect, finite-size charge corrections, 10 runs: 2 to 4 s each on 4 vCPUs, summing to 27 s.", "Its runs, timed or not, include those on the perfect crystal, and the semilocal search for the defect's structures."]}}